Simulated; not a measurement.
{"formula": "InGaO3", "space_group": "P6_3/mmc", "property": "the gap's shift by zero-point motion and by warming, and its slope", "method": {"name": "the gap with temperature, starting from the crystal as relaxed in r²SCAN", "program": "VASP 6.6.1; our DFT code; the learned potential PET-OMAD; the learned potential PET-MAD", "settings": {"functional": "r2SCAN"}, "run_in": "r²SCAN", "by_quantity": ["band gap: r²SCAN's gap plus its shift to 300 K, by r²SCAN's harmonic phonons, and in part a learned potential's expansion of a structure that it relaxed and DFT didn't", "slope of the gap with temperature, zero-point shift of the gap: r²SCAN's harmonic phonons, and in part a learned potential's expansion of a structure that it relaxed and DFT didn't"], "in_general": "Second-order perturbation theory (Allen, Heine and Cardona, non-adiabatic) shifts the ground state's band edges by PBEsol's or r²SCAN's harmonic phonons, corrected for long polar waves. Thermal expansion comes from a learned potential, which relaxes the crystal itself, and its effect from the ground state's method. Anharmonicity, spin–orbit coupling and excitons are omitted. PBE's zero-point shifts mostly lie within 25% of measured ones (Miglio and others, 2020), and slopes are usually too gentle. A run that names no functional takes r²SCAN where the tool allows that for the crystal, and otherwise PBEsol. In our tests on 15 crystals, r²SCAN's zero-point shifts were 40% over measured ones at the median. PBEsol's shifts are ABINIT's or Quantum ESPRESSO 7.5's, with our own pseudopotentials. r²SCAN's are VASP's, from displaced supercells. Our scripts join the sums and work out α, the expansion, supercells' force constants and, outside ABINIT, the longest waves."}, "caution": "Some of these results are doubtful; see the notes after them.", "structure": {"cell": {"a": 3.321, "c": 12.045}, "sites": [["In", "2a", 0, 0, 0], ["Ga", "2c", "1/3", "2/3", 0.25], ["O", "2b", 0, 0, 0.25], ["O", "4f", "1/3", "2/3", 0.0875]], "relaxed_in": "r²SCAN", "starting_structure": "a measured one from the Crystallography Open Database"}, "values": {"zero-point_shift_of_the_gap_with_r²SCAN's_phonons_in_meV": -436, "shift_of_the_gap_at_300_K_from_the_static_crystal's_with_r²SCAN's_phonons_in_meV": -557, "change_of_the_gap_with_temperature_near_300_K_with_r²SCAN's_phonons_in_meV/K": -0.795, "change_of_the_gap_with_temperature_near_300_K_at_a_fixed_lattice_with_r²SCAN's_phonons_in_meV/K": -0.655, "zero-point_shift_of_the_gap_at_a_fixed_lattice_with_r²SCAN's_phonons_in_meV": -378, "shift_of_the_gap_at_300_K_at_a_fixed_lattice_with_r²SCAN's_phonons_in_meV": -479, "band_gap_at_300_K_with_r²SCAN's_phonons_in_eV": 1.66, "Fröhlich_coupling_α_of_the_more_strongly_coupled_carrier_with_r²SCAN's_phonons": 3.3}, "notes_on_the_results": {"notes": ["The gap with temperature, by the non-adiabatic theory of Allen, Heine and Cardona in VASP, with r²SCAN's electrons and harmonic phonons in the ground state's own cell. Between the ground state's band edges this calculation has a gap of 2.22 eV.", "At a fixed lattice, zero-point motion moves the valence edge (at a point near k = (0.25, 0, 0)) by +267 meV and the conduction edge (at Γ) by −111, and so the gap by −378. At 300 K these are +339, −140 and −479 meV.", "For comparison, the long-range field of polar phonons alone would bind a hole by 238 meV (α = 3.3, with ⟨√m⟩² = 2.5 electron masses), and an electron by 73 meV (α = 1, with ⟨√m⟩² = 0.23 electron masses). That is Fröhlich's αħω, with ε∞ = 4.1, ε₀ = 11.3 and a mean polar phonon of 71 meV. The Born charges and ε∞ are by perturbation theory in our DFT code, with r²SCAN.", "The phonons' mean energy is 45 meV. The atoms' root mean square displacements along one axis at 0 and 300 K are, in pm: O 5.2 and 7.1; Ga 3.5 and 5.9; In 3.3 and 6.6.", "The thermal expansion is by the quasi-harmonic approximation to first order, in the learned potential PET-OMAD, on a structure that the potential relaxed and DFT didn't. Put on the ground state's own cell, it changes the volume by +0.73% at 0 K and +0.97% at 300 K, by which temperature it has changed a by +0.39% and c by +0.18%. In r²SCAN that moves the gap by −59 and −78 meV, with a slope of −0.140 meV/K near 300 K. A second learned potential, PET-MAD, gives its own expansion, likewise of a structure that it relaxed, by which the gap in r²SCAN moves by −57 and −77 meV, with a slope of −0.136 meV/K. Such potentials' expansions are typically 10 to 20% off measurement, and they often err on which axis expands more.", "In all, the gap lies −436 meV from the static crystal's at 0 K, and −557 meV at 300 K. Near 300 K it changes by −0.795 meV/K: −0.655 by vibrations and −0.140 by expansion. With r²SCAN's static gap of 2.22 eV, that leaves 1.66 eV at 300 K.", "The phonons were calculated in one supercell, of 90 atoms and with one wave vector for its electrons, and interpolated to a mesh of 24×24×6, with a correction for longer polar waves. Halving that mesh moves the shifts at 0 and 300 K by 25 and 23 meV, and the slope by 0.02 meV/K. The sum's broadening, of 20 meV, makes the polar phonons' part of the slope a tenth or two too steep."], "on_the_method": {"caveats": ["A second learned potential, PET-MAD, gives its own expansion, likewise of a structure that it relaxed, by which the gap in r²SCAN moves by −57 and −77 meV, with a slope of −0.136 meV/K. Such potentials' expansions are typically 10 to 20% off measurement, and they often err on which axis expands more."]}}, "run_times": {"this_calculation": ["Our DFT code, r²SCAN single point, 8 runs (10 atoms): from 6 s (192 k-points) to 12 s (363 k-points) on 4 vCPUs (AMD EPYC), summing to 77 s.", "Our DFT code, r²SCAN DFPT permittivity and Born charges with their ground state (10 atoms, 192 k-points, 192-point k-mesh for the density and further k-points of its own for the field's response): 15 s on 16 vCPUs (AMD EPYC).", "The learned potential PET-OMAD, relaxation, and quasi-harmonic phonons in supercells (10-atom unit cell): 46 s on 4 vCPUs (Intel Xeon).", "Our DFT code, r²SCAN single point with band energies, 9 runs (10 atoms, 98 k-points): from 3 s (bands at 1 k-point) to 13 s (bands at 46 k-points) on 4 vCPUs (AMD EPYC), summing to 90 s.", "The learned potential PET-MAD, relaxation, and quasi-harmonic phonons in supercells (10-atom unit cell): 64 s on 4 vCPUs (Intel Xeon)."]}}